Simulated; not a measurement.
{"material": "amorphous Ho₂O₃ on 4H-SiC", "family": "amorphous insulators on GaN and silicon carbide", "design": {"channel": "4H-SiC", "host": "Ho", "guest": null, "share": 0.5, "nitrogen": 0}, "what": "one periodic stack of partly crystallised Ho₂O₃ and 4H-SiC(0001), with two interfaces", "formula": "Ho36C120H24O66Si120", "method": "Quenched from the melt with the learned potential PET-MAD, and partly relaxed in r²SCAN (our DFT code) with the channel's inner planes held. The barriers use this stack's line-up, HSE06 edges for the channel, and dielectric-dependent PBE0 edges for the vibrating glass. The channel is two mirrored halves, whose backs are capped with hydrogen and face each other across a gap.", "check_against_measurements": {"summary": "Barriers for holes were compared with 18 photoemission values from three groups, mostly of simple oxides on GaN. A change of insulator within one group's values was 0.63 eV off, against 1.03 eV for predicting no change, but among the metal oxides alone it was hardly better than predicting no change. Barriers for electrons failed the same check (1.6 eV off, no better than no change), and oxynitrides, the interface's own dipole and the other properties are unchecked.", "properties": {"barrier for holes": {"bar": "missed, with an error in a change of 0.63 eV, where 0.5 was allowed and predicting no change gives 1.03", "least_change_taken_as_resolved": "0.65 eV"}}, "failed": {"barrier for electrons": "an error in a change of 1.63 eV, against a bar of 0.50 and 1.60 for predicting no change"}}, "known_limit": "Against 12 measured cases on GaN and SiC, ten of this method's conduction edges were within about 0.8 eV, as often high as low. MgO's was about 3 eV too low, and that of an oxide of Al and Ti 1.5 eV too high. So a change in the barrier for electrons between insulators was no better than predicting none. Where our DFT code holds a lanthanide's 4f shell in the core, it uses pslibrary's PAW files with an added f projector. That projector was set by agreement with VASP, so a repeat in VASP isn't wholly independent.", "caveats": ["The learned potential treated Ho as Y. DFT has Ho with its 4f shell in the core, so the edges leave out any 4f levels.", "By our own rule, a cell is partly crystallised if its cations' strongest Bragg peak is over half a perfect crystal's. Glassy ones have 0.15 to 0.4 of it, and some lie between.", "The hybrid's gaps of these glasses can miss those of real films by about 2 eV either way. Silica's is 9.9 eV against a measured 8.9 (Afanas'ev and Stesmans, 2000), and MgO's barriers on GaN are 2.3 eV for holes and 0.1 for electrons, against a measured 1.2 and 2.8 (Supardan and colleagues, 2019)."], "caution": "Some of these results are doubtful; see the notes after them.", "quench_ps": 13.8, "partly_crystallised": true, "strongest_bragg_peak_of_the_cations": 0.748, "barriers_ev": {"electrons": -0.653, "holes": 2.76}, "r2scan_gap_at_one_k_point_ev": 1.873, "largest_force_left_ev_angstrom": 0.124, "structure_from_learned_potential": {"lattice_angstrom": [[9.228, 5.328, 0.0], [-9.228, 5.328, 0.0], [0.0, 0.0, 45.298]], "sites_fractional": [["Si", 0.9985, 0.5014, 0.6061], ["Si", 0.1663, 0.8306, 0.6062], ["Si", 0.003, 0.0042, 0.6053], ["Si", 0.1759, 0.3392, 0.6046], ["Si", 0.3331, 0.6679, 0.6061], ["Si", 0.3319, 0.1643, 0.6031], ["Si", 0.5051, 0.5112, 0.6043], ["Si", 0.6664, 0.8401, 0.6055], ["Si", 0.497, 0.0001, 0.6049], ["Si", 0.6613, 0.3336, 0.6059], ["Si", 0.8344, 0.6685, 0.6039], ["Si", 0.8385, 0.1728, 0.6062], ["C", 0.1653, 0.6658, 0.5915], ["C", 0.3315, 0.9976, 0.5906], ["C", 0.1672, 0.1682, 0.5906], ["C", 0.3369, 0.5055, 0.5905], ["C", 0.4993, 0.8351, 0.5915], ["C", 0.4984, 0.3365, 0.5911], ["C", 0.6712, 0.6753, 0.5908], ["C", 0.8355, 0.0046, 0.5918], ["C", 0.6676, 0.1685, 0.5925], ["C", 0.831, 0.4989, 0.5915], ["C", 0.0023, 0.8362, 0.5918], ["C", 0.0042, 0.3371, 0.5922], ["Si", 0.1663, 0.6664, 0.5499], ["Si", 0.3327, 0.9989, 0.5492], ["Si", 0.1664, 0.1668, 0.5492], ["Si", 0.3337, 0.501, 0.5493], ["Si", 0.4997, 0.8333, 0.5497], ["Si", 0.4999, 0.334, 0.5495], ["Si", 0.6674, 0.6685, 0.5493], ["Si", 0.8336, 0.0008, 0.5498], ["Si", 0.667, 0.167, 0.55], ["Si", 0.8329, 0.4995, 0.5497], ["Si", 0.0007, 0.834, 0.5497], ["Si", 0.0007, 0.3341, 0.5499], ["C", 0.1667, 0.5, 0.5356], ["C", 0.3333, 0.8333, 0.5356], ["C", 0.1667, 1.0, 0.5356], ["C", 0.3333, 0.3333, 0.5356], ["C", 0.5, 0.6667, 0.5356], ["C", 0.5, 0.1667, 0.5356], ["C", 0.6667, 0.5, 0.5356], ["C", 0.8333, 0.8333, 0.5356], ["C", 0.6667, 1.0, 0.5356], ["C", 0.8333, 0.3333, 0.5356], ["C", 0.0, 0.6667, 0.5356], ["C", 0.0, 0.1667, 0.5356], ["Si", 0.1667, 0.5, 0.4938], ["Si", 0.3333, 0.8333, 0.4938], ["Si", 0.1667, 1.0, 0.4938], ["Si", 0.3333, 0.3333, 0.4938], ["Si", 0.5, 0.6667, 0.4938], ["Si", 0.5, 0.1667, 0.4938], ["Si", 0.6667, 0.5, 0.4938], ["Si", 0.8333, 0.8333, 0.4938], ["Si", 0.6667, 1.0, 0.4938], ["Si", 0.8333, 0.3333, 0.4938], ["Si", 0.0, 0.6667, 0.4938], ["Si", 0.0, 0.1667, 0.4938], ["C", 0.1667, 0.6667, 0.4799], ["C", 0.3333, 0.0, 0.4799], ["C", 0.1667, 0.1667, 0.4799], ["C", 0.3333, 0.5, 0.4799], ["C", 0.5, 0.8333, 0.4799], ["C", 0.5, 0.3333, 0.4799], ["C", 0.6667, 0.6667, 0.4799], ["C", 0.8333, 0.0, 0.4799], ["C", 0.6667, 0.1667, 0.4799], ["C", 0.8333, 0.5, 0.4799], ["C", 0.0, 0.8333, 0.4799], ["C", 0.0, 0.3333, 0.4799], ["Si", 0.1667, 0.6667, 0.4382], ["Si", 0.3333, 0.0, 0.4382], ["Si", 0.1667, 0.1667, 0.4382], ["Si", 0.3333, 0.5, 0.4382], ["Si", 0.5, 0.8333, 0.4382], ["Si", 0.5, 0.3333, 0.4382], ["Si", 0.6667, 0.6667, 0.4382], ["Si", 0.8333, 0.0, 0.4382], ["Si", 0.6667, 0.1667, 0.4382], ["Si", 0.8333, 0.5, 0.4382], ["Si", 0.0, 0.8333, 0.4382], ["Si", 0.0, 0.3333, 0.4382], ["C", 1.0, 0.5, 0.4244], ["C", 0.1667, 0.8333, 0.4244], ["C", 0.0, 0.0, 0.4244], ["C", 0.1667, 0.3333, 0.4244], ["C", 0.3333, 0.6667, 0.4244], ["C", 0.3333, 0.1667, 0.4244], ["C", 0.5, 0.5, 0.4244], ["C", 0.6667, 0.8333, 0.4244], ["C", 0.5, 1.0, 0.4244], ["C", 0.6667, 0.3333, 0.4244], ["C", 0.8333, 0.6667, 0.4244], ["C", 0.8333, 0.1667, 0.4244], ["Si", 1.0, 0.5, 0.3826], ["Si", 0.1667, 0.8333, 0.3826], ["Si", 0.0, 0.0, 0.3826], ["Si", 0.1667, 0.3333, 0.3826], ["Si", 0.3333, 0.6667, 0.3826], ["Si", 0.3333, 0.1667, 0.3826], ["Si", 0.5, 0.5, 0.3826], ["Si", 0.6667, 0.8333, 0.3826], ["Si", 0.5, 1.0, 0.3826], ["Si", 0.6667, 0.3333, 0.3826], ["Si", 0.8333, 0.6667, 0.3826], ["Si", 0.8333, 0.1667, 0.3826], ["C", 0.1667, 0.6667, 0.3687], ["C", 0.3333, 0.0, 0.3687], ["C", 0.1667, 0.1667, 0.3687], ["C", 0.3333, 0.5, 0.3687], ["C", 0.5, 0.8333, 0.3687], ["C", 0.5, 0.3333, 0.3687], ["C", 0.6667, 0.6667, 0.3687], ["C", 0.8333, 0.0, 0.3687], ["C", 0.6667, 0.1667, 0.3687], ["C", 0.8333, 0.5, 0.3687], ["C", 0.0, 0.8333, 0.3687], ["C", 0.0, 0.3333, 0.3687], ["H", 0.1667, 0.6667, 0.3451], ["H", 0.3333, 0.0, 0.3451], ["H", 0.1667, 0.1667, 0.3451], ["H", 0.3333, 0.5, 0.3451], ["H", 0.5, 0.8333, 0.3451], ["H", 0.5, 0.3333, 0.3451], ["H", 0.6667, 0.6667, 0.3451], ["H", 0.8333, 0.0, 0.3451], ["H", 0.6667, 0.1667, 0.3451], ["H", 0.8333, 0.5, 0.3451], ["H", 0.0, 0.8333, 0.3451], ["H", 0.0, 0.3333, 0.3451], ["Si", 0.9951, 0.4972, 0.9989], ["Si", 0.1674, 0.8381, 0.9994], ["Si", 0.0006, 0.9993, 0.9995], ["Si", 0.1733, 0.3389, 0.9997], ["Si", 0.3341, 0.6701, 0.9993], ["Si", 0.3349, 0.1731, 0.0008], ["Si", 0.5036, 0.5075, 0.9995], ["Si", 0.6694, 0.8389, 0.999], ["Si", 0.499, 0.0033, 0.9992], ["Si", 0.665, 0.3324, 0.0008], ["Si", 0.8328, 0.6655, 0.9986], ["Si", 0.8394, 0.1704, 0.0007], ["C", 0.1649, 0.6679, 0.0124], ["C", 0.334, 0.0037, 0.0136], ["C", 0.1659, 0.1682, 0.0138], ["C", 0.3365, 0.5053, 0.0138], ["C", 0.5008, 0.8368, 0.013], ["C", 0.501, 0.3387, 0.0141], ["C", 0.6697, 0.6721, 0.0132], ["C", 0.8356, 0.0018, 0.0138], ["C", 0.6681, 0.166, 0.0138], ["C", 0.8324, 0.5001, 0.0138], ["C", 0.9999, 0.8333, 0.0133], ["C", 0.0044, 0.3372, 0.0137], ["Si", 0.166, 0.6667, 0.0549], ["Si", 0.3334, 0.0004, 0.0555], ["Si", 0.1662, 0.1668, 0.0555], ["Si", 0.3339, 0.501, 0.0554], ["Si", 0.5003, 0.834, 0.0551], ["Si", 0.5002, 0.3347, 0.0556], ["Si", 0.6673, 0.6677, 0.0551], ["Si", 0.8336, 1.0, 0.0555], ["Si", 0.6668, 0.1661, 0.0555], ["Si", 0.8334, 0.5003, 0.0554], ["Si", 0.9999, 0.8332, 0.0552], ["Si", 0.0009, 0.3343, 0.0554], ["C", 0.1667, 0.5, 0.0694], ["C", 0.3333, 0.8333, 0.0694], ["C", 0.1667, 1.0, 0.0694], ["C", 0.3333, 0.3333, 0.0694], ["C", 0.5, 0.6667, 0.0694], ["C", 0.5, 0.1667, 0.0694], ["C", 0.6667, 0.5, 0.0694], ["C", 0.8333, 0.8333, 0.0694], ["C", 0.6667, 1.0, 0.0694], ["C", 0.8333, 0.3333, 0.0694], ["C", 0.0, 0.6667, 0.0694], ["C", 0.0, 0.1667, 0.0694], ["Si", 0.1667, 0.5, 0.1112], ["Si", 0.3333, 0.8333, 0.1112], ["Si", 0.1667, 1.0, 0.1112], ["Si", 0.3333, 0.3333, 0.1112], ["Si", 0.5, 0.6667, 0.1112], ["Si", 0.5, 0.1667, 0.1112], ["Si", 0.6667, 0.5, 0.1112], ["Si", 0.8333, 0.8333, 0.1112], ["Si", 0.6667, 1.0, 0.1112], ["Si", 0.8333, 0.3333, 0.1112], ["Si", 0.0, 0.6667, 0.1112], ["Si", 0.0, 0.1667, 0.1112], ["C", 0.1667, 0.6667, 0.1251], ["C", 0.3333, 0.0, 0.1251], ["C", 0.1667, 0.1667, 0.1251], ["C", 0.3333, 0.5, 0.1251], ["C", 0.5, 0.8333, 0.1251], ["C", 0.5, 0.3333, 0.1251], ["C", 0.6667, 0.6667, 0.1251], ["C", 0.8333, 0.0, 0.1251], ["C", 0.6667, 0.1667, 0.1251], ["C", 0.8333, 0.5, 0.1251], ["C", 0.0, 0.8333, 0.1251], ["C", 0.0, 0.3333, 0.1251], ["Si", 0.1667, 0.6667, 0.1668], ["Si", 0.3333, 0.0, 0.1668], ["Si", 0.1667, 0.1667, 0.1668], ["Si", 0.3333, 0.5, 0.1668], ["Si", 0.5, 0.8333, 0.1668], ["Si", 0.5, 0.3333, 0.1668], ["Si", 0.6667, 0.6667, 0.1668], ["Si", 0.8333, 0.0, 0.1668], ["Si", 0.6667, 0.1667, 0.1668], ["Si", 0.8333, 0.5, 0.1668], ["Si", 0.0, 0.8333, 0.1668], ["Si", 0.0, 0.3333, 0.1668], ["C", 1.0, 0.5, 0.1805], ["C", 0.1667, 0.8333, 0.1805], ["C", 0.0, 0.0, 0.1805], ["C", 0.1667, 0.3333, 0.1805], ["C", 0.3333, 0.6667, 0.1805], ["C", 0.3333, 0.1667, 0.1805], ["C", 0.5, 0.5, 0.1805], ["C", 0.6667, 0.8333, 0.1805], ["C", 0.5, 1.0, 0.1805], ["C", 0.6667, 0.3333, 0.1805], ["C", 0.8333, 0.6667, 0.1805], ["C", 0.8333, 0.1667, 0.1805], ["Si", 1.0, 0.5, 0.2223], ["Si", 0.1667, 0.8333, 0.2223], ["Si", 0.0, 0.0, 0.2223], ["Si", 0.1667, 0.3333, 0.2223], ["Si", 0.3333, 0.6667, 0.2223], ["Si", 0.3333, 0.1667, 0.2223], ["Si", 0.5, 0.5, 0.2223], ["Si", 0.6667, 0.8333, 0.2223], ["Si", 0.5, 1.0, 0.2223], ["Si", 0.6667, 0.3333, 0.2223], ["Si", 0.8333, 0.6667, 0.2223], ["Si", 0.8333, 0.1667, 0.2223], ["C", 0.1667, 0.6667, 0.2363], ["C", 0.3333, 0.0, 0.2363], ["C", 0.1667, 0.1667, 0.2363], ["C", 0.3333, 0.5, 0.2363], ["C", 0.5, 0.8333, 0.2363], ["C", 0.5, 0.3333, 0.2363], ["C", 0.6667, 0.6667, 0.2363], ["C", 0.8333, 0.0, 0.2363], ["C", 0.6667, 0.1667, 0.2363], ["C", 0.8333, 0.5, 0.2363], ["C", 0.0, 0.8333, 0.2363], ["C", 0.0, 0.3333, 0.2363], ["H", 0.1667, 0.6667, 0.2599], ["H", 0.3333, 0.0, 0.2599], ["H", 0.1667, 0.1667, 0.2599], ["H", 0.3333, 0.5, 0.2599], ["H", 0.5, 0.8333, 0.2599], ["H", 0.5, 0.3333, 0.2599], ["H", 0.6667, 0.6667, 0.2599], ["H", 0.8333, 0.0, 0.2599], ["H", 0.6667, 0.1667, 0.2599], ["H", 0.8333, 0.5, 0.2599], ["H", 0.0, 0.8333, 0.2599], ["H", 0.0, 0.3333, 0.2599], ["Ho", 0.4332, 0.345, 0.6648], ["O", 0.142, 0.068, 0.8123], ["O", 0.8489, 0.1792, 0.6431], ["O", 0.1692, 0.8236, 0.6424], ["Ho", 0.0307, 0.1732, 0.936], ["O", 0.4027, 0.0808, 0.7569], ["O", 0.6694, 0.858, 0.6423], ["Ho", 0.3875, 0.8752, 0.7443], ["O", 0.3356, 0.1817, 0.9649], ["O", 0.9, 0.8369, 0.7555], ["O", 0.6697, 0.665, 0.9066], ["O", 0.854, 0.006, 0.9098], ["Ho", 0.1453, 0.0732, 0.8646], ["O", 0.0538, 0.2396, 0.755], ["Ho", 0.4617, 0.4713, 0.8055], ["O", 0.5453, 0.302, 0.8089], ["Ho", 0.7959, 0.4804, 0.8038], ["O", 0.3276, 0.6648, 0.6417], ["O", 0.4816, 0.6741, 0.8367], ["O", 0.5898, 0.3873, 0.7008], ["Ho", 0.8025, 0.0777, 0.8686], ["O", 0.9829, 0.4883, 0.9624], ["O", 0.7751, 0.8829, 0.8411], ["Ho", 0.2713, 0.4785, 0.8607], ["O", 0.1884, 0.3414, 0.9636], ["O", 0.1519, 0.4171, 0.7039], ["Ho", 0.3852, 0.3547, 0.9307], ["O", 0.4407, 0.4085, 0.8551], ["O", 0.1596, 0.6618, 0.7555], ["Ho", 0.6044, 0.8829, 0.8085], ["O", 0.6698, 0.8501, 0.9624], ["Ho", 0.7999, 0.5003, 0.6726], ["O", 0.3516, 0.0632, 0.8546], ["Ho", 0.0365, 0.242, 0.8046], ["O", 0.3293, 0.1516, 0.6391], ["O", 0.609, 0.0372, 0.8421], ["Ho", 0.1661, 0.608, 0.6745], ["O", 0.9879, 0.501, 0.6426], ["Ho", 0.669, 0.665, 0.8596], ["O", 0.049, 0.2284, 0.8556], ["Ho", 0.8225, 0.0264, 0.745], ["O", 0.9522, 0.6178, 0.9112], ["Ho", 0.6642, 0.0351, 0.6711], ["O", 0.7651, 0.5048, 0.8541], ["Ho", 0.5988, 0.2442, 0.7337], ["O", 0.371, 0.8638, 0.7997], ["O", 0.8184, 0.6889, 0.7027], ["Ho", 0.0152, 0.7265, 0.7306], ["O", 0.3333, 0.6753, 0.9629], ["O", 0.541, 0.8801, 0.9011], ["Ho", 0.2567, 0.3289, 0.7324], ["O", 0.8317, 0.6603, 0.9628], ["O", 0.8409, 0.0315, 0.793], ["Ho", 0.6858, 0.6205, 0.7455], ["O", 0.8557, 0.1737, 0.9645], ["O", 0.2011, 0.1453, 0.9107], ["O", 0.5886, 0.866, 0.7556], ["O", 0.6561, 0.3183, 0.9655], ["Ho", 0.3582, 0.0716, 0.8042], ["Ho", 0.1757, 0.6327, 0.8032], ["Ho", 0.0062, 0.6718, 0.8657], ["O", 0.6445, 0.333, 0.6421], ["O", 0.2177, 0.8149, 0.7046], ["O", 0.8352, 0.6683, 0.6402], ["O", 0.3199, 0.5066, 0.9074], ["O", 0.9611, 0.4077, 0.7944], ["O", 0.4892, 0.9995, 0.6413], ["Ho", 0.9204, 0.8647, 0.8042], ["O", 0.5037, 0.5202, 0.9634], ["Ho", 0.0486, 0.2035, 0.6723], ["Ho", 0.3976, 0.8727, 0.8658], ["O", 0.9782, 0.853, 0.8731], ["O", 0.7882, 0.4901, 0.7543], ["Ho", 0.9838, 0.4095, 0.7422], ["O", 0.1739, 0.8478, 0.9626], ["Ho", 0.5558, 0.2841, 0.8622], ["O", 0.8418, 0.0133, 0.695], ["O", 0.5202, 0.2732, 0.9097], ["Ho", 0.3354, 0.035, 0.9322], ["Ho", 0.8285, 0.8326, 0.6676], ["O", 0.783, 0.2102, 0.733], ["O", 0.6964, 0.6361, 0.7988], ["Ho", 0.3178, 0.9924, 0.6721], ["Ho", 0.6782, 0.0451, 0.9346], ["O", 0.9967, 0.9922, 0.963], ["O", 0.0005, 0.6962, 0.8137], ["O", 0.197, 0.34, 0.6404], ["O", 0.2408, 0.1963, 0.6952], ["O", 0.1998, 0.6455, 0.8538], ["O", 0.2424, 0.4491, 0.8087], ["O", 0.9676, 0.5346, 0.7041], ["Ho", 0.8822, 0.808, 0.9261], ["Ho", 0.5042, 0.6927, 0.9309], ["O", 0.2486, 0.8447, 0.9024], ["O", 0.4914, 0.0064, 0.9624], ["O", 0.4568, 0.465, 0.7562], ["O", 0.5094, 0.0429, 0.703], ["Ho", 0.152, 0.6659, 0.9365], ["Ho", 0.7765, 0.4124, 0.9283], ["O", 0.7706, 0.2279, 0.9016], ["O", 0.5195, 0.5314, 0.6398], ["O", 0.004, 0.0101, 0.6421]]}, "structure_after_r2scan": {"lattice_angstrom": [[9.228, 5.328, 0.0], [-9.228, 5.328, 0.0], [0.0, 0.0, 45.298]], "sites_fractional": [["Si", 0.9988, 0.5, 0.6054], ["Si", 0.164, 0.8298, 0.6058], ["Si", 0.0009, 0.9996, 0.6051], ["Si", 0.169, 0.3392, 0.6057], ["Si", 0.3333, 0.6687, 0.6064], ["Si", 0.3312, 0.162, 0.6042], ["Si", 0.4998, 0.5039, 0.6057], ["Si", 0.6657, 0.8351, 0.6057], ["Si", 0.4975, 0.9987, 0.6049], ["Si", 0.6622, 0.3316, 0.6058], ["Si", 0.8323, 0.6639, 0.6038], ["Si", 0.8373, 0.1696, 0.6064], ["C", 0.1654, 0.6655, 0.5915], ["C", 0.3313, 0.9968, 0.5908], ["C", 0.1663, 0.1683, 0.5921], ["C", 0.3341, 0.5028, 0.5915], ["C", 0.5, 0.8338, 0.5916], ["C", 0.4977, 0.3334, 0.5916], ["C", 0.6669, 0.6689, 0.5916], ["C", 0.834, 0.0013, 0.592], ["C", 0.6674, 0.1668, 0.5926], ["C", 0.8308, 0.4968, 0.5913], ["C", 0.9993, 0.8328, 0.5913], ["C", 0.0006, 0.3345, 0.5917], ["Si", 0.1665, 0.6663, 0.5498], ["Si", 0.3328, 0.9989, 0.5493], ["Si", 0.1665, 0.1671, 0.5497], ["Si", 0.3333, 0.5005, 0.5498], ["Si", 0.4998, 0.833, 0.5497], ["Si", 0.4996, 0.3334, 0.5497], ["Si", 0.6664, 0.6673, 0.5496], ["Si", 0.8333, 0.0002, 0.5498], ["Si", 0.6671, 0.1668, 0.55], ["Si", 0.8328, 0.499, 0.5495], ["Si", 0.0001, 0.8333, 0.5495], ["Si", 0.0001, 0.3335, 0.5498], ["C", 0.1667, 0.5, 0.5356], ["C", 0.3333, 0.8333, 0.5356], ["C", 0.1667, 1.0, 0.5356], ["C", 0.3333, 0.3333, 0.5356], ["C", 0.5, 0.6667, 0.5356], ["C", 0.5, 0.1667, 0.5356], ["C", 0.6667, 0.5, 0.5356], ["C", 0.8333, 0.8333, 0.5356], ["C", 0.6667, 1.0, 0.5356], ["C", 0.8333, 0.3333, 0.5356], ["C", 0.0, 0.6667, 0.5356], ["C", 0.0, 0.1667, 0.5356], ["Si", 0.1667, 0.5, 0.4938], ["Si", 0.3333, 0.8333, 0.4938], ["Si", 0.1667, 1.0, 0.4938], ["Si", 0.3333, 0.3333, 0.4938], ["Si", 0.5, 0.6667, 0.4938], ["Si", 0.5, 0.1667, 0.4938], ["Si", 0.6667, 0.5, 0.4938], ["Si", 0.8333, 0.8333, 0.4938], ["Si", 0.6667, 1.0, 0.4938], ["Si", 0.8333, 0.3333, 0.4938], ["Si", 0.0, 0.6667, 0.4938], ["Si", 0.0, 0.1667, 0.4938], ["C", 0.1667, 0.6667, 0.4799], ["C", 0.3333, 0.0, 0.4799], ["C", 0.1667, 0.1667, 0.4799], ["C", 0.3333, 0.5, 0.4799], ["C", 0.5, 0.8333, 0.4799], ["C", 0.5, 0.3333, 0.4799], ["C", 0.6667, 0.6667, 0.4799], ["C", 0.8333, 0.0, 0.4799], ["C", 0.6667, 0.1667, 0.4799], ["C", 0.8333, 0.5, 0.4799], ["C", 0.0, 0.8333, 0.4799], ["C", 0.0, 0.3333, 0.4799], ["Si", 0.1667, 0.6667, 0.4382], ["Si", 0.3333, 0.0, 0.4382], ["Si", 0.1667, 0.1667, 0.4382], ["Si", 0.3333, 0.5, 0.4382], ["Si", 0.5, 0.8333, 0.4382], ["Si", 0.5, 0.3333, 0.4382], ["Si", 0.6667, 0.6667, 0.4382], ["Si", 0.8333, 0.0, 0.4382], ["Si", 0.6667, 0.1667, 0.4382], ["Si", 0.8333, 0.5, 0.4382], ["Si", 0.0, 0.8333, 0.4382], ["Si", 0.0, 0.3333, 0.4382], ["C", 1.0, 0.5, 0.4244], ["C", 0.1667, 0.8333, 0.4244], ["C", 0.0, 0.0, 0.4244], ["C", 0.1667, 0.3333, 0.4244], ["C", 0.3333, 0.6667, 0.4244], ["C", 0.3333, 0.1667, 0.4244], ["C", 0.5, 0.5, 0.4244], ["C", 0.6667, 0.8333, 0.4244], ["C", 0.5, 1.0, 0.4244], ["C", 0.6667, 0.3333, 0.4244], ["C", 0.8333, 0.6667, 0.4244], ["C", 0.8333, 0.1667, 0.4244], ["Si", 1.0, 0.5, 0.3826], ["Si", 0.1667, 0.8333, 0.3826], ["Si", 0.0, 0.0, 0.3826], ["Si", 0.1667, 0.3333, 0.3826], ["Si", 0.3333, 0.6667, 0.3826], ["Si", 0.3333, 0.1667, 0.3826], ["Si", 0.5, 0.5, 0.3826], ["Si", 0.6667, 0.8333, 0.3826], ["Si", 0.5, 1.0, 0.3826], ["Si", 0.6667, 0.3333, 0.3826], ["Si", 0.8333, 0.6667, 0.3826], ["Si", 0.8333, 0.1667, 0.3826], ["C", 0.1667, 0.6667, 0.3687], ["C", 0.3333, 0.0, 0.3687], ["C", 0.1667, 0.1667, 0.3687], ["C", 0.3333, 0.5, 0.3687], ["C", 0.5, 0.8333, 0.3687], ["C", 0.5, 0.3333, 0.3687], ["C", 0.6667, 0.6667, 0.3687], ["C", 0.8333, 0.0, 0.3687], ["C", 0.6667, 0.1667, 0.3687], ["C", 0.8333, 0.5, 0.3687], ["C", 0.0, 0.8333, 0.3687], ["C", 0.0, 0.3333, 0.3687], ["H", 0.1667, 0.6667, 0.3451], ["H", 0.3333, 0.0, 0.3451], ["H", 0.1667, 0.1667, 0.3451], ["H", 0.3333, 0.5, 0.3451], ["H", 0.5, 0.8333, 0.3451], ["H", 0.5, 0.3333, 0.3451], ["H", 0.6667, 0.6667, 0.3451], ["H", 0.8333, 0.0, 0.3451], ["H", 0.6667, 0.1667, 0.3451], ["H", 0.8333, 0.5, 0.3451], ["H", 0.0, 0.8333, 0.3451], ["H", 0.0, 0.3333, 0.3451], ["Si", 0.9954, 0.4952, 0.0008], ["Si", 0.1668, 0.8365, 0.9998], ["Si", 0.0002, 0.998, 0.9993], ["Si", 0.1695, 0.3347, 0.9998], ["Si", 0.333, 0.6666, 0.9994], ["Si", 0.3336, 0.1692, 0.0004], ["Si", 0.5004, 0.5025, 0.0001], ["Si", 0.668, 0.833, 0.9988], ["Si", 0.5007, 0.0017, 0.9986], ["Si", 0.6626, 0.3356, 0.9997], ["Si", 0.8351, 0.6655, 0.9991], ["Si", 0.8368, 0.1708, 0.9991], ["C", 0.1653, 0.6669, 0.0127], ["C", 0.3349, 0.0015, 0.0132], ["C", 0.1656, 0.1657, 0.0136], ["C", 0.3339, 0.5021, 0.0138], ["C", 0.5008, 0.8344, 0.0125], ["C", 0.4982, 0.3353, 0.0142], ["C", 0.6686, 0.6682, 0.0132], ["C", 0.8337, 0.0011, 0.0125], ["C", 0.6675, 0.1682, 0.0125], ["C", 0.8316, 0.4989, 0.0141], ["C", 0.0006, 0.8336, 0.0136], ["C", 0.0017, 0.333, 0.014], ["Si", 0.1663, 0.6666, 0.0552], ["Si", 0.3337, 0.0002, 0.0553], ["Si", 0.1662, 0.1662, 0.0553], ["Si", 0.3333, 0.5003, 0.0554], ["Si", 0.5003, 0.8335, 0.0549], ["Si", 0.4996, 0.3338, 0.0556], ["Si", 0.6671, 0.667, 0.0551], ["Si", 0.8333, 0.0002, 0.0549], ["Si", 0.6669, 0.1668, 0.0549], ["Si", 0.8327, 0.4997, 0.0555], ["Si", 0.0001, 0.8334, 0.0553], ["Si", 0.0001, 0.3328, 0.0555], ["C", 0.1667, 0.5, 0.0694], ["C", 0.3333, 0.8333, 0.0694], ["C", 0.1667, 1.0, 0.0694], ["C", 0.3333, 0.3333, 0.0694], ["C", 0.5, 0.6667, 0.0694], ["C", 0.5, 0.1667, 0.0694], ["C", 0.6667, 0.5, 0.0694], ["C", 0.8333, 0.8333, 0.0694], ["C", 0.6667, 1.0, 0.0694], ["C", 0.8333, 0.3333, 0.0694], ["C", 0.0, 0.6667, 0.0694], ["C", 0.0, 0.1667, 0.0694], ["Si", 0.1667, 0.5, 0.1112], ["Si", 0.3333, 0.8333, 0.1112], ["Si", 0.1667, 1.0, 0.1112], ["Si", 0.3333, 0.3333, 0.1112], ["Si", 0.5, 0.6667, 0.1112], ["Si", 0.5, 0.1667, 0.1112], ["Si", 0.6667, 0.5, 0.1112], ["Si", 0.8333, 0.8333, 0.1112], ["Si", 0.6667, 1.0, 0.1112], ["Si", 0.8333, 0.3333, 0.1112], ["Si", 0.0, 0.6667, 0.1112], ["Si", 0.0, 0.1667, 0.1112], ["C", 0.1667, 0.6667, 0.1251], ["C", 0.3333, 0.0, 0.1251], ["C", 0.1667, 0.1667, 0.1251], ["C", 0.3333, 0.5, 0.1251], ["C", 0.5, 0.8333, 0.1251], ["C", 0.5, 0.3333, 0.1251], ["C", 0.6667, 0.6667, 0.1251], ["C", 0.8333, 0.0, 0.1251], ["C", 0.6667, 0.1667, 0.1251], ["C", 0.8333, 0.5, 0.1251], ["C", 0.0, 0.8333, 0.1251], ["C", 0.0, 0.3333, 0.1251], ["Si", 0.1667, 0.6667, 0.1668], ["Si", 0.3333, 0.0, 0.1668], ["Si", 0.1667, 0.1667, 0.1668], ["Si", 0.3333, 0.5, 0.1668], ["Si", 0.5, 0.8333, 0.1668], ["Si", 0.5, 0.3333, 0.1668], ["Si", 0.6667, 0.6667, 0.1668], ["Si", 0.8333, 0.0, 0.1668], ["Si", 0.6667, 0.1667, 0.1668], ["Si", 0.8333, 0.5, 0.1668], ["Si", 0.0, 0.8333, 0.1668], ["Si", 0.0, 0.3333, 0.1668], ["C", 1.0, 0.5, 0.1805], ["C", 0.1667, 0.8333, 0.1805], ["C", 0.0, 0.0, 0.1805], ["C", 0.1667, 0.3333, 0.1805], ["C", 0.3333, 0.6667, 0.1805], ["C", 0.3333, 0.1667, 0.1805], ["C", 0.5, 0.5, 0.1805], ["C", 0.6667, 0.8333, 0.1805], ["C", 0.5, 1.0, 0.1805], ["C", 0.6667, 0.3333, 0.1805], ["C", 0.8333, 0.6667, 0.1805], ["C", 0.8333, 0.1667, 0.1805], ["Si", 1.0, 0.5, 0.2223], ["Si", 0.1667, 0.8333, 0.2223], ["Si", 0.0, 0.0, 0.2223], ["Si", 0.1667, 0.3333, 0.2223], ["Si", 0.3333, 0.6667, 0.2223], ["Si", 0.3333, 0.1667, 0.2223], ["Si", 0.5, 0.5, 0.2223], ["Si", 0.6667, 0.8333, 0.2223], ["Si", 0.5, 1.0, 0.2223], ["Si", 0.6667, 0.3333, 0.2223], ["Si", 0.8333, 0.6667, 0.2223], ["Si", 0.8333, 0.1667, 0.2223], ["C", 0.1667, 0.6667, 0.2363], ["C", 0.3333, 0.0, 0.2363], ["C", 0.1667, 0.1667, 0.2363], ["C", 0.3333, 0.5, 0.2363], ["C", 0.5, 0.8333, 0.2363], ["C", 0.5, 0.3333, 0.2363], ["C", 0.6667, 0.6667, 0.2363], ["C", 0.8333, 0.0, 0.2363], ["C", 0.6667, 0.1667, 0.2363], ["C", 0.8333, 0.5, 0.2363], ["C", 0.0, 0.8333, 0.2363], ["C", 0.0, 0.3333, 0.2363], ["H", 0.1667, 0.6667, 0.2599], ["H", 0.3333, 0.0, 0.2599], ["H", 0.1667, 0.1667, 0.2599], ["H", 0.3333, 0.5, 0.2599], ["H", 0.5, 0.8333, 0.2599], ["H", 0.5, 0.3333, 0.2599], ["H", 0.6667, 0.6667, 0.2599], ["H", 0.8333, 0.0, 0.2599], ["H", 0.6667, 0.1667, 0.2599], ["H", 0.8333, 0.5, 0.2599], ["H", 0.0, 0.8333, 0.2599], ["H", 0.0, 0.3333, 0.2599], ["Ho", 0.4617, 0.3321, 0.6668], ["O", 0.1458, 0.0318, 0.8128], ["O", 0.8469, 0.1708, 0.6434], ["O", 0.1617, 0.8271, 0.6417], ["Ho", 0.0513, 0.1666, 0.9339], ["O", 0.4095, 0.054, 0.7578], ["O", 0.6716, 0.8456, 0.6428], ["Ho", 0.3884, 0.8486, 0.7456], ["O", 0.3362, 0.1718, 0.9641], ["O", 0.9029, 0.8016, 0.7556], ["O", 0.6636, 0.6413, 0.9072], ["O", 0.8587, 0.986, 0.9105], ["Ho", 0.1494, 0.0409, 0.8653], ["O", 0.0552, 0.2076, 0.7559], ["Ho", 0.4718, 0.4402, 0.8051], ["O", 0.5514, 0.2725, 0.8093], ["Ho", 0.8041, 0.4544, 0.8046], ["O", 0.3316, 0.6724, 0.6422], ["O", 0.4869, 0.641, 0.8362], ["O", 0.6146, 0.3828, 0.7037], ["Ho", 0.8096, 0.0462, 0.8682], ["O", 0.9855, 0.4819, 0.9646], ["O", 0.7782, 0.845, 0.841], ["Ho", 0.2856, 0.4542, 0.8603], ["O", 0.1744, 0.3316, 0.9639], ["O", 0.1573, 0.3845, 0.7061], ["Ho", 0.4257, 0.342, 0.9304], ["O", 0.4587, 0.3871, 0.8554], ["O", 0.1631, 0.6338, 0.7566], ["Ho", 0.6084, 0.8516, 0.8093], ["O", 0.6667, 0.8323, 0.9617], ["Ho", 0.8193, 0.4943, 0.6718], ["O", 0.3583, 0.0376, 0.8546], ["Ho", 0.0406, 0.2126, 0.8051], ["O", 0.3306, 0.1481, 0.6404], ["O", 0.6117, 0.0006, 0.8423], ["Ho", 0.1682, 0.553, 0.6732], ["O", 0.9925, 0.4979, 0.6421], ["Ho", 0.6691, 0.6292, 0.8607], ["O", 0.0506, 0.1894, 0.8552], ["Ho", 0.8225, 0.0005, 0.7456], ["O", 0.9517, 0.5602, 0.9104], ["Ho", 0.6693, 0.021, 0.6701], ["O", 0.7709, 0.4806, 0.8537], ["Ho", 0.6027, 0.2153, 0.734], ["O", 0.3709, 0.8337, 0.8], ["O", 0.8363, 0.6739, 0.7016], ["Ho", 0.027, 0.6996, 0.7299], ["O", 0.3302, 0.6666, 0.9627], ["O", 0.5331, 0.8481, 0.9014], ["Ho", 0.2586, 0.2948, 0.7338], ["O", 0.8451, 0.6664, 0.9636], ["O", 0.844, 0.9984, 0.7936], ["Ho", 0.6965, 0.5802, 0.7441], ["O", 0.8454, 0.1797, 0.9618], ["O", 0.2164, 0.1334, 0.9097], ["O", 0.5901, 0.8478, 0.7563], ["O", 0.6494, 0.3388, 0.9639], ["Ho", 0.3619, 0.042, 0.805], ["Ho", 0.178, 0.6036, 0.8044], ["Ho", 0.0103, 0.6433, 0.8674], ["O", 0.6501, 0.3318, 0.6426], ["O", 0.2294, 0.7935, 0.7051], ["O", 0.8314, 0.6565, 0.6401], ["O", 0.3333, 0.4702, 0.9067], ["O", 0.9697, 0.3793, 0.7959], ["O", 0.4948, 0.9974, 0.6415], ["Ho", 0.9215, 0.8323, 0.8035], ["O", 0.4974, 0.5079, 0.9639], ["Ho", 0.0594, 0.1796, 0.6726], ["Ho", 0.3966, 0.8468, 0.8666], ["O", 0.9826, 0.8241, 0.8774], ["O", 0.8084, 0.4659, 0.7549], ["Ho", 0.9886, 0.3829, 0.7435], ["O", 0.1746, 0.8439, 0.9628], ["Ho", 0.5661, 0.2569, 0.8624], ["O", 0.8493, 0.0005, 0.6953], ["O", 0.5242, 0.2263, 0.9092], ["Ho", 0.3377, 0.019, 0.932], ["Ho", 0.832, 0.8187, 0.6676], ["O", 0.7862, 0.1841, 0.7368], ["O", 0.7026, 0.6012, 0.7976], ["Ho", 0.318, 0.9711, 0.6714], ["Ho", 0.6775, 0.0109, 0.9335], ["O", 0.9976, 0.991, 0.9626], ["O", 0.006, 0.6662, 0.8151], ["O", 0.1692, 0.35, 0.6422], ["O", 0.2537, 0.1765, 0.6953], ["O", 0.2076, 0.6191, 0.8544], ["O", 0.2497, 0.4153, 0.8092], ["O", 0.9784, 0.5069, 0.704], ["Ho", 0.8736, 0.7948, 0.9264], ["Ho", 0.4904, 0.6622, 0.9317], ["O", 0.244, 0.823, 0.9023], ["O", 0.5008, 0.0037, 0.9616], ["O", 0.464, 0.4295, 0.756], ["O", 0.5194, 0.0358, 0.7023], ["Ho", 0.1465, 0.6594, 0.9387], ["Ho", 0.804, 0.361, 0.9326], ["O", 0.7769, 0.1909, 0.8995], ["O", 0.5037, 0.5093, 0.6417], ["O", 0.0012, 0.9976, 0.6421]]}, "definitions": "The barrier for holes is the channel's valence edge less the insulator's, and that for electrons is the insulator's conduction edge less the channel's. By our own rule, the glass's valence edge passes over one filled level for every 20 anions, which in oxides usually puts it 0.2 to 0.7 eV under the highest, and with nitrogen can put it further. Its conduction edge passes over up to as many empty levels that are spread over fewer than ten atoms.", "notes_on_the_results": {"caveats": ["Half or more of this design's stacks partly crystallised, so its mean barriers aren't those of a wholly amorphous insulator."]}, "run_times": ["r²SCAN and HSE06 on the channel's crystal in our DFT code (8 atoms): 8 s on 16 vCPUs (Intel Xeon).", "melt, quench and vibrations of the glass with PET-MAD, 6 runs (95 atoms): 888 to 1,069 s each on 4 vCPUs (Intel Xeon).", "r²SCAN relaxation of the glass in our DFT code, 6 runs (95 atoms): 86 to 418 s each on 16 vCPUs (AMD EPYC).", "levels of the glass in our DFT code, once with HSE06 and twice with dielectric-dependent PBE0, 6 runs (95 atoms): 182 to 625 s each on 16 vCPUs (AMD EPYC, Intel Xeon).", "melt and quench of the insulator on the channel with PET-MAD, 10 runs (270 atoms): 905 to 1,355 s each on 16 vCPUs (AMD EPYC, Intel Xeon).", "r²SCAN relaxation of the stack in our DFT code, 10 runs (366 atoms): 257 to 642 s each on 16 vCPUs (AMD EPYC, Intel Xeon)."]}